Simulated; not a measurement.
{"formula": "C10H9Cl4N3Pt", "space_group": "P2_1/m", "property": "refractive index and optical absorption", "method": {"name": "r²SCAN+rVV10 by independent particles, moved to HSE06's gap, without excitons, local fields, phonons or spin–orbit coupling", "program": "dft", "known_error": "In our tests on three crystals of molecules or rare-gas atoms the refractive index was 6 to 9% too high, partly because their relaxed cells are denser than the measured ones."}, "notes": ["If p, d or f levels of Pt form a band edge, spin–orbit coupling mixes them, which can brighten a weak or forbidden transition, though not one that parity forbids, and can shrink the spread between polarisations.", "The onsets rest on HSE06's gap, which is too narrow in such crystals, and leave out excitons, which lower a real edge and so take back much of that error, or reverse it. In our two tests, that gap lay 0.3 and 0.4 eV above the measured edge of absorption.", "Coordinates of k are in the reciprocal axes of the conventional cell."], "caution": "Some of these results are doubtful; see the notes after them.", "values": {"refractive_index_at_long_wavelengths": 2.0, "electronic_permittivity": 4.0, "refractive_index_at_589_nm": 2.1, "refractive_index_at_589_nm_by_polarisation": {"at 6° from a": 1.93, "nearly perpendicular to the ab plane": 2.16, "along b": 2.2}, "birefringence_at_long_wavelengths": 0.234, "birefringence_at_589_nm": 0.269, "abbe_number": null, "onset_of_direct_absorption_at_1_per_μm_eV": 3.03, "onset_above_band_gap_eV": 0.86, "onset_of_direct_absorption_at_10_per_μm_eV": 3.43, "direct_absorption_at_589_nm_per_μm": 0, "efficiency_of_an_ideal_solar_cell_0.5_μm_thick_by_direct_absorption_percent": 6.0}, "structure": {"cell": {"a": 6.574, "b": 13.95, "c": 7.612, "beta": 114.47}, "sites": [["Pt", "2e", 0.0195, 0.25, 0.3183], ["C", "4f", 0.1766, 0.1617, 0.0424], ["C", "4f", 0.2296, 0.0639, 0.3068], ["C", "4f", 0.2292, 0.0852, 0.9503], ["C", "4f", 0.2834, 0.5023, 0.0412], ["C", "4f", 0.292, 0.5125, 0.2263], ["N", "2e", 0.1373, 0.25, 0.9551], ["N", "4f", 0.1648, 0.1484, 0.2131], ["H", "2e", 0.1468, 0.25, 0.825], ["H", "4f", 0.2209, 0.0593, 0.4452], ["H", "4f", 0.2274, 0.0971, 0.809], ["H", "4f", 0.3201, 0.5625, 0.9693], ["H", "4f", 0.3378, 0.5798, 0.3039], ["Cl", "2e", 0.3377, 0.25, 0.6078], ["Cl", "2e", 0.7007, 0.25, 0.0287], ["Cl", "4f", 0.1492, 0.6341, 0.5667]], "relaxed_in": "r²SCAN+rVV10", "starting_structure": "a measured one from the Crystallography Open Database"}, "ground_state": {"method": "r²SCAN+rVV10", "program": "dft", "energy_above_hull_meV_per_atom": 223, "magnetic_order": "none"}, "notes_on_the_results": {"notes": ["Every transition is moved up by 0.76 eV, which makes the least direct gap 2.30 eV, as in HSE06. The band gap in HSE06 is 2.18 eV, and without phonons nothing is absorbed between the two.", "The transition across r²SCAN+rVV10's least direct gap, at the zone-boundary point k = (0.5, 0, −0.5), is forbidden or nearly so: its Kane energy 2|p|²/m is under 0.01 eV. The first transition at that point whose mean Kane energy is 1 eV or more lies 1.19 eV higher.", "Direct absorption that is under 1 per μm, but can still matter in a thick piece, begins at the least direct gap of 2.30 eV.", "Some polarisation reaches 1 per μm at 2.71 eV, and at 3.34 eV all of them do, a spread of 0.63 eV. The first polarisation lies at 46° from a and the last at 26° from a, 72° apart. In between, the strongest absorption falls back to 0.50 per μm, at 2.92 eV.", "Up to 9 eV, the mean ε₂, smoothed by 0.1 eV, has 5 peaks, of which the lowest in energy and the most prominent are 1.5 at 3.5 eV, 3.5 at 4.2 eV, 5.1 at 5.1 eV and 5.5 at 6.0 eV.", "The mean index rises by 0.0912 from 656 to 486 nm, for an Abbe number of 12.1, which doesn't count, since the crystal absorbs at or near those wavelengths.", "Sunlight (AM1.5G) offers 11.0 mA/cm² above the band gap of 2.18 eV, of which a film 500 nm thick on a mirror, with no reflection at its front, absorbs 3.5 by direct transitions. With only the radiative loss of a perfect absorber with that gap, a film's efficiency would be 6.0%.", "Spin–orbit coupling, which is left out, widens the least direct gap by 0.07 eV, and may move the onsets by as much.", "The remaining notes are on the crystal's structure and ground state.", "In our tests on crystals of molecules, so narrow a gap in r²SCAN+rVV10 was typically 25 to 40% narrower than HSE06's."]}, "run_times": {"this_property": ["HSE06 single point with band energies (54 atoms, 20 k-points, bands at 6 k-points): 63 s on 32 vCPUs (Intel Xeon).", "r²SCAN+rVV10 single point with independent-particle optics (54 atoms, 24 k-points, 12-point k-mesh for the optics, 264 bands, k·p interpolation between the k-points): 85 s on 16 vCPUs (Intel Xeon).", "r²SCAN+rVV10 single point with independent-particle optics (54 atoms, 24 k-points, 1 k-point for the optics, 83 empty bands): 42 s on 16 vCPUs (Intel Xeon).", "Together these used 67 vCPU-minutes."]}}